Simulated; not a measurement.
{"formula": "MoO3", "space_group": "P2_1/c", "property": "electronic permittivity and Born charges", "method": {"name": "HSE06 perturbation theory, with the ions held, on the structure from r²SCAN", "program": "dft", "known_error": "In our tests of HSE06 on 19 crystals without moments, the electronic permittivity was typically 2% from the measured one, and at worst 35% too low."}, "notes": ["The indices and the reflectance, at normal incidence, hold well below the gap and above the vibrations, and the polarisability is by Clausius and Mossotti's relation. A single permittivity is a mean over directions, and the single index and the reflectance follow from the mean electronic permittivity. The principal indices are listed lowest first, and the birefringence is their spread.", "Tensors have x along a and y in the plane of a and b, and a Born tensor is that of the atom at its site's listed position, with a row for each direction of the field. An element's sites are numbered in the structure's order.", "The structure's stability wasn't tested in HSE06.", "The remaining notes are on the crystal's structure and ground state.", "The gap in r²SCAN is typically 20 to 30% too narrow, by our tests."], "structure": {"cell": {"a": 7.19, "b": 7.621, "c": 10.529, "beta": 131.95}, "sites": [["Mo", "4e", 0.0381, 0.0437, 0.2871], ["Mo", "4e", 0.4582, 0.5352, 0.7084], ["O", "4e", 0.0226, 0.239, 0.7297], ["O", "4e", 0.2074, 0.0135, 0.9976], ["O", "4e", 0.2139, 0.0536, 0.5039], ["O", "4e", 0.2838, 0.5354, 0.2831], ["O", "4e", 0.2859, 0.5361, 0.7879], ["O", "4e", 0.4901, 0.7389, 0.2074]], "relaxed_in": "r²SCAN", "starting_structure": "a calculated one from the Materials Project"}, "values": {"electronic_permittivity": 5.03, "refractive_index": 2.24, "principal_refractive_indices": [2.068, 2.154, 2.485], "birefringence": 0.416, "reflectance_below_the_gap": 0.147, "electronic_polarisability_Å3_per_formula_unit": 7.34, "electronic_permittivity_tensor": [[6.17, 0, 0.04], [0, 4.64, 0], [0.04, 0, 4.28]], "born_charges_e": [{"site": "Mo1", "mean": 7.71, "tensor": [[10.08, -1.14, 1.13], [0.68, 6.81, -1.19], [-0.44, 0.2, 6.24]]}, {"site": "Mo2", "mean": 7.68, "tensor": [[10.09, -1.13, -1.0], [0.53, 6.86, 0.21], [0.6, 0.67, 6.08]]}, {"site": "O1", "mean": -2.33, "tensor": [[-1.22, 0.19, -0.1], [0.29, -4.9, -0.9], [0.08, -0.46, -0.88]]}, {"site": "O2", "mean": -2.07, "tensor": [[-1.13, 0.03, -0.29], [0.09, -0.87, 0.69], [-0.38, 0.41, -4.19]]}, {"site": "O3", "mean": -2.09, "tensor": [[-1.13, 0.06, 0.14], [0, -0.74, 0.57], [0.23, 0.06, -4.41]]}, {"site": "O4", "mean": -3.33, "tensor": [[-7.82, 1.24, -1.26], [0.66, -1.12, 0.19], [-0.77, 0.22, -1.04]]}, {"site": "O5", "mean": -3.28, "tensor": [[-7.66, -1.24, 1.2], [-0.63, -1.14, 0.13], [0.72, 0.17, -1.03]]}, {"site": "O6", "mean": -2.29, "tensor": [[-1.22, 0.14, 0.17], [0.26, -4.9, 0.56], [-0.03, 0.35, -0.76]]}]}, "measured": ["Measured on MoO3 (Pnma): electronic permittivity 5.7.", "Measured on MoO3 (Pnma): electronic permittivity 5 (300 K, average over directions).", "Measured on MoO3 (Pnma): refractive index 2.3."], "ground_state": {"method": "r²SCAN", "program": "dft", "energy_above_hull_meV_per_atom": 0, "magnetic_order": "none"}, "notes_on_the_results": {"notes": ["The field's k-mesh was a little too coarse. So the response is corrected by two thirds of the change that r²SCAN shows from that mesh to a converged one, since HSE06's electronic permittivity changed by about that share in our tests. Uncorrected, its mean is 4.96."]}, "run_times": {"this_property": ["HSE06 single point (32 atoms, 12 k-points): 64 s on 16 vCPUs (AMD EPYC).", "HSE06 DFPT permittivity and Born charges with their ground state (32 atoms, 12 k-points): 34 min on 16 vCPUs (AMD EPYC).", "r²SCAN DFPT permittivity and Born charges with their ground state, 2 runs (32 atoms): 75 s (12 k-points) and 4.7 min (36 k-points, 96-point k-mesh for the field's response in a reduced basis) on 16 vCPUs (AMD EPYC).", "Together these used 11 vCPU-hours."]}}